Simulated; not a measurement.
{"formula": "ZnS", "space_group": "P3m1", "property": "surface energy and band edges", "of": {"face": "(1 1 -2 1)", "terminations": ["ZnS, with ZnS at 0.24 Å beneath it as cut", "ZnS, with ZnS at 0.24 Å beneath it as cut"], "pattern": "1 of 2 that end so"}, "method": {"name": "r²SCAN on a slab", "program": "dft"}, "notes": ["The cut breaks 10.3 Zn–S (2.33 Å) bonds per nm², for the two new faces together.", "The slab's two sides end in the same planes, but their atoms may lie differently, so its energy and stress are their means, and any pair of numbers has one for each.", "The slab is bare and stoichiometric. A learned potential (PET-OMat) chose its cut.", "The remaining notes are on the crystal's structure and ground state.", "The gap in r²SCAN is typically 20 to 30% too narrow, by our tests."], "caution": "Some of these results are doubtful; see the notes after them.", "values": {"mean_surface_energy_J_per_m2": null, "ionisation_energy_eV": null, "electron_affinity_eV": null}, "structure": {"cell": {"a": 3.809, "c": 24.933}, "sites": [["Zn", "1a", 0, 0, 0], ["Zn", "1a", 0, 0, 0.2502], ["Zn", "1a", 0, 0, 0.5004], ["Zn", "1b", "1/3", "2/3", 0.125], ["Zn", "1b", "1/3", "2/3", 0.3754], ["Zn", "1b", "1/3", "2/3", 0.7502], ["Zn", "1c", "2/3", "1/3", 0.6252], ["Zn", "1c", "2/3", "1/3", 0.8752], ["S", "1a", 0, 0, 0.0936], ["S", "1a", 0, 0, 0.3439], ["S", "1a", 0, 0, 0.594], ["S", "1b", "1/3", "2/3", 0.2187], ["S", "1b", "1/3", "2/3", 0.4691], ["S", "1b", "1/3", "2/3", 0.8439], ["S", "1c", "2/3", "1/3", 0.7188], ["S", "1c", "2/3", "1/3", 0.9688]], "relaxed_in": "r²SCAN", "starting_structure": "a calculated one from the Materials Project", "slab": {"atoms": 144, "thickness_A": 17.1, "surface_cell": {"a": 6.6, "b": 25.22, "gamma": 82.5}}}, "ground_state": {"method": "r²SCAN", "program": "dft", "energy_above_hull_meV_per_atom": 0, "magnetic_order": "none"}, "notes_on_the_results": {"notes": ["As cut, the slab has an electric field inside, from a polar cut or from charge that passes between its sides, and it wasn't relaxed. Another termination of this face needn't have one. Such a field tilts a slab's levels, and makes its energy depend on its thickness. So its figures are unreliable, and none is given as a value."], "on_the_method": {"known_error": "None applies, since it gives no value."}}, "run_times": {"this_property": ["The learned potential PET-OMat, first guess at the structure, which DFT may not use (16 atoms): 10 s on 4 vCPUs (AMD EPYC).", "The learned potential PET-OMat, screening and relaxations of candidate slabs, 5 runs: from 40 s (at most 128 atoms, 1 face) to 6.7 min (at most 128 atoms, 14 faces) on 16 vCPUs, summing to 12 min.", "r²SCAN relaxation in a fixed cell, 7 runs (cell with vacuum): from 31 s (96 atoms, 3 k-points, 3 steps) to 3.0 min (96 atoms, 20 k-points, 3 steps) on 16 vCPUs (AMD EPYC), summing to 9.0 min.", "r²SCAN single point, 22 runs: from 22 s (96 atoms, 2 k-points, cell with vacuum) to 21 min (144 atoms, 27 k-points, cell with vacuum) on 16 vCPUs, summing to 94 min.", "r²SCAN single point, 5 runs (16 atoms): from 19 s (48 k-points) to 66 s (176 k-points) on 4 vCPUs (AMD EPYC), summing to 2.6 min.", "r²SCAN single point with band energies, 3 runs (cell with vacuum): from 3.5 min (96 atoms, 16 k-points, bands at 15 k-points) to 5.5 min (96 atoms, 45 k-points, bands at 15 k-points) on 16 vCPUs (AMD EPYC), summing to 14 min.", "r²SCAN single point with band energies (16 atoms, 36 k-points, bands at 1 k-point): 10 s on 4 vCPUs (AMD EPYC).", "HSE06 single point, 4 runs: from 18 s (16 atoms, 36 k-points) to 4.4 min (64 atoms, 6 k-points, cell with vacuum) on 16 vCPUs (AMD EPYC), summing to 10 min.", "Together these used 37 vCPU-hours.", "These runs were for 7 cuts of its faces together."]}}